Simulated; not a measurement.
{"series": "Ions by the loss of OMe from GaHₙ(OMe), in the gas", "what_changes": "the number of H ligands, n", "about": "These values are gathered from the members' own records, and the series may have further members that aren't given here. A pair of members is compared in the methods that have both. The methods disagree on it if two put it in opposite orders, each by more than any stated margin, and it's otherwise too close to tell if one is within that margin. Signs are counted likewise. A percentage is null where the mean size is within the margin. Agreement between methods doesn't show that they're right.", "quantities": [{"quantity": "the threshold at 0 K of dissociative attachment, with the electron on what is lost, in eV", "methods_and_checks": ["A threshold is the least energy that an electron has to bring for the parts at rest, with no barrier or resonance calculated, and a negative one means that the step gives out energy. Single points in PySCF, in a triple-zeta basis with diffuse functions (quadruple zeta for CCSD(T)), on ωB97X-D3(BJ) structures, with a shared spin–orbit shift and, unless the value is vertical, zero-point energy. A member may never have been made. Each ion has the lowest form that any start reached. Other isomers weren't searched for, and may lie lower. Thresholds of attachment aren't checked against measurements."], "members": [{"member": "e⁻ + Ga(OMe) → Ga + OCH3⁻", "ωB97M-V": 2.55, "PBE0-D3(BJ)": 2.52, "r²SCAN-D4": 2.56, "B2GP-PLYP-D3(BJ)": 2.65, "CCSD(T)": 2.6}, {"member": "e⁻ + GaH(OMe) → GaH + OCH3⁻", "ωB97M-V": 0.75, "PBE0-D3(BJ)": 0.88, "r²SCAN-D4": 1.02, "B2GP-PLYP-D3(BJ)": 0.92, "CCSD(T)": 0.82}, {"member": "e⁻ + GaH2(OMe) → GaH2 + OCH3⁻", "ωB97M-V": 2.48, "PBE0-D3(BJ)": 2.42, "r²SCAN-D4": 2.41, "B2GP-PLYP-D3(BJ)": 2.58, "CCSD(T)": 2.59}], "agreement": {"margin": 0.05, "all methods": {"on_each_member's_sign": {"agree": 3, "disagree": 0}, "on_each_pair's_order": {"agree": 2, "disagree": 0, "too_close_to_tell": 1}}, "PBE0-D3(BJ) against ωB97M-V": {"on_each_member's_sign": {"agree": 3, "disagree": 0}, "on_each_pair's_order": {"agree": 3, "disagree": 0}, "mean_difference": 0.0133, "mean_absolute_difference_as_percent_of_the_mean_size": 3.8, "mean_absolute_difference_in_changes_between_members_as_percent_of_their_mean_size": 10.6}, "r²SCAN-D4 against ωB97M-V": {"on_each_member's_sign": {"agree": 3, "disagree": 0}, "on_each_pair's_order": {"agree": 3, "disagree": 0}, "mean_difference": 0.07, "mean_absolute_difference_as_percent_of_the_mean_size": 6.1, "mean_absolute_difference_in_changes_between_members_as_percent_of_their_mean_size": 18.9}, "B2GP-PLYP-D3(BJ) against ωB97M-V": {"on_each_member's_sign": {"agree": 3, "disagree": 0}, "on_each_pair's_order": {"agree": 3, "disagree": 0}, "mean_difference": 0.123, "mean_absolute_difference_as_percent_of_the_mean_size": 6.4, "mean_absolute_difference_in_changes_between_members_as_percent_of_their_mean_size": 3.9}, "CCSD(T) against ωB97M-V": {"on_each_member's_sign": {"agree": 3, "disagree": 0}, "on_each_pair's_order": {"agree": 2, "disagree": 0, "too_close_to_tell": 1}, "mean_difference": 0.0767, "mean_absolute_difference_as_percent_of_the_mean_size": 4.0, "mean_absolute_difference_in_changes_between_members_as_percent_of_their_mean_size": 3.3}}}, {"quantity": "the threshold at 0 K of dissociative ionisation, in eV", "methods_and_checks": ["A threshold is the least energy that an electron has to bring for the parts at rest, with no barrier or resonance calculated, and a negative one means that the step gives out energy. Single points in PySCF, in a triple-zeta basis with diffuse functions (quadruple zeta for CCSD(T)), on ωB97X-D3(BJ) structures, with a shared spin–orbit shift and, unless the value is vertical, zero-point energy. A member may never have been made. Each ion has the lowest form that any start reached. Other isomers weren't searched for, and may lie lower. The check that follows covers only the members that are marked as within it. On 16 measured thresholds of dissociative ionisation (of halomethanes, three hydrides and three carbonyls), ωB97M-V is off by a mean of 0.25 eV (2.1%), which passes the limit of 3% that was set beforehand, as do its trends."], "members": [{"member": "e⁻ + Ga(OMe) → Ga⁺ + OCH3 + 2 e⁻", "ωB97M-V": 9.93, "PBE0-D3(BJ)": 9.93, "r²SCAN-D4": 10.11, "B2GP-PLYP-D3(BJ)": 10.1, "CCSD(T)": 10.12}, {"member": "e⁻ + GaH(OMe) → GaH⁺ + OCH3 + 2 e⁻", "ωB97M-V": 10.66, "PBE0-D3(BJ)": 10.61, "r²SCAN-D4": 10.75, "B2GP-PLYP-D3(BJ)": 10.77, "CCSD(T)": 10.85}, {"member": "e⁻ + GaH2(OMe) → GaH2⁺ + OCH3 + 2 e⁻", "ωB97M-V": 10.9, "PBE0-D3(BJ)": 10.84, "r²SCAN-D4": 10.96, "B2GP-PLYP-D3(BJ)": 11.03, "CCSD(T)": 11.13}], "agreement": {"margin": 0.05, "all methods": {"on_each_member's_sign": {"agree": 3, "disagree": 0}, "on_each_pair's_order": {"agree": 3, "disagree": 0}}, "PBE0-D3(BJ) against ωB97M-V": {"on_each_member's_sign": {"agree": 3, "disagree": 0}, "on_each_pair's_order": {"agree": 3, "disagree": 0}, "mean_difference": -0.0367, "mean_absolute_difference_as_percent_of_the_mean_size": 0.3, "mean_absolute_difference_in_changes_between_members_as_percent_of_their_mean_size": 6.2}, "r²SCAN-D4 against ωB97M-V": {"on_each_member's_sign": {"agree": 3, "disagree": 0}, "on_each_pair's_order": {"agree": 3, "disagree": 0}, "mean_difference": 0.11, "mean_absolute_difference_as_percent_of_the_mean_size": 1.0, "mean_absolute_difference_in_changes_between_members_as_percent_of_their_mean_size": 12.4}, "B2GP-PLYP-D3(BJ) against ωB97M-V": {"on_each_member's_sign": {"agree": 3, "disagree": 0}, "on_each_pair's_order": {"agree": 3, "disagree": 0}, "mean_difference": 0.137, "mean_absolute_difference_as_percent_of_the_mean_size": 1.3, "mean_absolute_difference_in_changes_between_members_as_percent_of_their_mean_size": 6.2}, "CCSD(T) against ωB97M-V": {"on_each_member's_sign": {"agree": 3, "disagree": 0}, "on_each_pair's_order": {"agree": 3, "disagree": 0}, "mean_difference": 0.203, "mean_absolute_difference_as_percent_of_the_mean_size": 1.9, "mean_absolute_difference_in_changes_between_members_as_percent_of_their_mean_size": 4.1}}}, {"quantity": "the threshold at 0 K of dissociative attachment, with the electron on what remains, in eV", "methods_and_checks": ["A threshold is the least energy that an electron has to bring for the parts at rest, with no barrier or resonance calculated, and a negative one means that the step gives out energy. Single points in PySCF, in a triple-zeta basis with diffuse functions (quadruple zeta for CCSD(T)), on ωB97X-D3(BJ) structures, with a shared spin–orbit shift and, unless the value is vertical, zero-point energy. A member may never have been made. Each ion has the lowest form that any start reached. Other isomers weren't searched for, and may lie lower. Thresholds of attachment aren't checked against measurements."], "members": [{"member": "e⁻ + Ga(OMe) → Ga⁻ + OCH3", "note": "One determinant may give only part of the spin–orbit lowering of the free Ga⁻, so thresholds that produce it may be too high.", "ωB97M-V": 3.84, "PBE0-D3(BJ)": 3.56, "r²SCAN-D4": 3.53, "B2GP-PLYP-D3(BJ)": 3.98, "CCSD(T)": 3.89}, {"member": "e⁻ + GaH(OMe) → GaH⁻ + OCH3", "ωB97M-V": 2.16, "PBE0-D3(BJ)": 2.05, "r²SCAN-D4": 2.1, "B2GP-PLYP-D3(BJ)": 2.35, "CCSD(T)": 2.25}, {"member": "e⁻ + GaH2(OMe) → GaH2⁻ + OCH3", "ωB97M-V": 2.76, "PBE0-D3(BJ)": 2.68, "r²SCAN-D4": 2.69, "B2GP-PLYP-D3(BJ)": 3.0, "CCSD(T)": 2.94}], "agreement": {"margin": 0.05, "all methods": {"on_each_member's_sign": {"agree": 3, "disagree": 0}, "on_each_pair's_order": {"agree": 3, "disagree": 0}}, "PBE0-D3(BJ) against ωB97M-V": {"on_each_member's_sign": {"agree": 3, "disagree": 0}, "on_each_pair's_order": {"agree": 3, "disagree": 0}, "mean_difference": -0.157, "mean_absolute_difference_as_percent_of_the_mean_size": 5.4, "mean_absolute_difference_in_changes_between_members_as_percent_of_their_mean_size": 11.9}, "r²SCAN-D4 against ωB97M-V": {"on_each_member's_sign": {"agree": 3, "disagree": 0}, "on_each_pair's_order": {"agree": 3, "disagree": 0}, "mean_difference": -0.147, "mean_absolute_difference_as_percent_of_the_mean_size": 5.0, "mean_absolute_difference_in_changes_between_members_as_percent_of_their_mean_size": 14.9}, "B2GP-PLYP-D3(BJ) against ωB97M-V": {"on_each_member's_sign": {"agree": 3, "disagree": 0}, "on_each_pair's_order": {"agree": 3, "disagree": 0}, "mean_difference": 0.19, "mean_absolute_difference_as_percent_of_the_mean_size": 6.5, "mean_absolute_difference_in_changes_between_members_as_percent_of_their_mean_size": 6.0}, "CCSD(T) against ωB97M-V": {"on_each_member's_sign": {"agree": 3, "disagree": 0}, "on_each_pair's_order": {"agree": 3, "disagree": 0}, "mean_difference": 0.107, "mean_absolute_difference_as_percent_of_the_mean_size": 3.7, "mean_absolute_difference_in_changes_between_members_as_percent_of_their_mean_size": 7.7}}}]}